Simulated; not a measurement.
{"formula": "CoFeCl4", "space_group": "P-42c", "property": "electric field gradients and quadrupole couplings", "method": {"name": "r²SCAN+U+rVV10 (U = 2.3 eV on Co and 2.5 eV on Fe)", "program": "dft", "known_error": "In our tests on 74 crystals, none a known magnet or with a U, 83 quadrupole couplings lay typically 10% from the measured ones, but small ones can be far off, and in four salts with nearly degenerate d orbitals Fe's Mössbauer splittings were mostly 1.6 to 3 times too large."}, "notes": ["The gradients are for atoms at rest. Vzz is the tensor's principal value of largest size. A coupling is the size of eQVzz/h, for the isotope's tabulated quadrupole moment Q (Stone, IAEA, INDC(NDS)-0833, 2021).", "The gradients are those of the magnetic state, whose order, uneven filling of the orbitals or slight distortion can give a site a gradient or an asymmetry that the structure's symmetry forbids. Where it makes a site's atoms differ, the largest is given. An NQR line leaves out the hyperfine field of that order, which would split it.", "The remaining notes are on the crystal's structure and ground state.", "In our tests on five chlorides and bromides, the gap in r²SCAN with a U was up to 1.5 eV too narrow.", "r²SCAN+U+rVV10 can choose the wrong magnetic order, or give one to a crystal that really has none."], "caution": "Some of these results are doubtful; see the notes after them.", "values": {"sites": {"Co": {"Vzz_1e21_V_per_m2": -0.63, "asymmetry": 0.0, "isotope": "59Co", "quadrupole_coupling_size_MHz": 6.41, "highest_NQR_line_MHz": 1.37}, "Fe": {"Vzz_1e21_V_per_m2": 18.2, "asymmetry": 0.51}, "Cl": {"Vzz_1e21_V_per_m2": -9.46, "asymmetry": 0.89, "Vzz_axis": "at 88° to its shortest bond (to Co)", "isotope": "35Cl", "quadrupole_coupling_size_MHz": 18.7, "highest_NQR_line_MHz": 10.5}}}, "structure": {"cell": {"a": 5.231, "c": 10.779}, "sites": [["Co", "2e", 0, 0, 0], ["Fe", "2b", 0.5, 0, 0.25], ["Cl", "8n", 0.2533, 0.2505, 0.6217]], "relaxed_in": "r²SCAN+U+rVV10 (U = 2.3 eV on Co and 2.5 eV on Fe)", "starting_structure": "a calculated one from the Alexandria database"}, "ground_state": {"method": "r²SCAN+U+rVV10", "program": "dft", "energy_above_hull_meV_per_atom": 84, "magnetic_order": "ferrimagnetic"}, "notes_on_the_results": {"notes": ["By Löwdin's projections, Cl's p orbital along the axis of Vzz holds 1.95 electrons, and the two across it 1.82 each on average. These counts move charge from anions to cations, so they compare only between sites with like neighbours, and to about 0.03 electron. In our tests an imbalance of under 0.2 electron followed the gradient poorly.", "Where the asymmetry is near 1, Vzz's sign and axis say little.", "The remaining notes are on the crystal's structure and ground state.", "The electrons with a U may settle in several states, and this is the lowest that a search found in this cell."]}, "run_times": {"this_property": ["r²SCAN+U+rVV10 single point with electric field gradients (12 atoms, 128 k-points, spin-polarised): 2.4 min on 4 vCPUs (Intel Xeon).", "r²SCAN+U+rVV10 single point (12 atoms, 128 k-points, spin-polarised): 3.3 min on 4 vCPUs (Intel Xeon).", "Together these used 23 vCPU-minutes."]}}